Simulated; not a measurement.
{"material": "amorphous Hf₇₂Sr₂₈ oxynitride with 18% N", "nominal_atomic_percent": {"Hf": 27.93, "N": 11.02, "O": 50.19, "Sr": 10.86}, "how_its_cells_were_made": "The learned potential PET-MAD-S 1.6 cooled 6 melts of about 100 atoms (starting temperature 4500 K) at 99 K/ps, with its pressure corrected to DFT's, to 45% of their starting temperature, and then to 300 K in a few ps. VASP, in r²SCAN+rVV10 without spin, then relaxed each glass's atoms and volume at 0 K. Springs kept the hot anions from pairing. So fast a quench leaves more disorder than a real glass has, and the composition may really crystallise or unmix.", "cell": "Number 4 of 6. One cell's values scatter about the glass's.", "atoms_in_the_cell": {"Hf": 27, "N": 10, "O": 50, "Sr": 11}, "structure": {"method": "A learned potential's quench, last relaxed in r²SCAN+rVV10 by our DFT code.", "cubic_cell_side_angstrom": 11.181, "positions_angstrom": {"Hf": [[4.99, 0.09, 1.86], [9.68, 6.68, 5.67], [7.67, 1.21, 7.94], [6.46, 5.38, 2.99], [1.63, 9.96, 0.69], [2.4, 0.19, 3.54], [6.29, 2.99, 11.13], [2.36, 1.89, 0.37], [1.5, 4.03, 8.87], [4.65, 2.54, 8.45], [4.66, 4.88, 5.52], [8.19, 8.32, 3.09], [8.13, 8.53, 8.8], [1.29, 5.12, 1.03], [9.82, 3.29, 7.5], [10.14, 8.6, 0.34], [8.42, 5.7, 0.85], [0.27, 7.52, 3.34], [10.02, 3.04, 10.81], [4.24, 5.11, 11.17], [1.62, 8.93, 6.28], [6.23, 7.96, 0.13], [10.42, 0.09, 2.28], [1.19, 5.33, 5.82], [3.29, 3.47, 3.22], [5.06, 10.8, 5.77], [6.44, 7.65, 5.67]], "N": [[8.19, 7.28, 10.59], [6.24, 1.59, 9.46], [10.95, 5.69, 4.31], [0.32, 7.25, 6.53], [2.81, 4.85, 4.7], [6.91, 7.2, 1.92], [5.29, 3.86, 3.86], [6.09, 4.88, 0.94], [5.14, 0.1, 3.77], [2.18, 5.21, 10.41]], "O": [[10.05, 8.68, 9.42], [2.3, 5.44, 7.63], [8.14, 7.68, 7.0], [5.24, 4.4, 9.44], [1.23, 0.59, 1.64], [0.46, 11.16, 3.99], [5.71, 6.12, 6.85], [0.22, 9.29, 2.11], [3.56, 1.52, 2.06], [6.15, 8.4, 9.25], [4.3, 0.69, 7.35], [9.85, 8.42, 4.36], [8.2, 10.52, 8.75], [6.42, 1.54, 1.34], [9.28, 1.84, 9.4], [7.79, 3.14, 7.49], [0.59, 3.54, 6.74], [4.43, 7.14, 11.03], [3.35, 5.04, 1.8], [9.7, 7.19, 1.83], [0.45, 10.37, 6.82], [2.66, 2.46, 8.62], [5.9, 9.9, 0.54], [6.88, 0.51, 6.23], [1.88, 8.1, 4.36], [8.83, 9.8, 1.76], [0.93, 8.34, 10.98], [4.12, 2.86, 11.09], [0.81, 2.58, 10.45], [1.52, 3.29, 1.89], [2.93, 10.48, 5.34], [8.14, 3.98, 10.74], [5.25, 6.61, 4.34], [10.42, 4.78, 0.78], [2.48, 1.99, 4.37], [7.86, 6.61, 4.45], [2.66, 0.06, 10.63], [9.3, 5.03, 6.69], [10.64, 4.3, 9.09], [9.21, 1.02, 3.58], [10.67, 10.59, 0.11], [7.1, 9.21, 4.49], [2.58, 8.68, 8.0], [5.2, 8.99, 6.55], [3.21, 9.93, 2.01], [9.82, 1.79, 1.14], [1.44, 6.82, 1.92], [4.93, 3.36, 6.75], [9.71, 1.35, 6.96], [8.22, 4.54, 2.63]], "Sr": [[0.73, 7.16, 8.94], [4.45, 10.27, 9.14], [8.0, 0.19, 11.17], [7.34, 5.25, 8.4], [3.6, 7.48, 2.8], [9.54, 10.68, 5.46], [1.85, 1.29, 6.54], [6.97, 1.89, 4.01], [4.14, 6.94, 8.43], [10.76, 11.04, 8.92], [10.29, 3.43, 3.16]]}}, "density": {"method": "The volume that VASP's r²SCAN+rVV10 gave after the learned potential's quench.", "known_error": "It was 4% from the measured density (root mean square) in 45 oxide glasses and dense films.", "g_per_cm3": 7.99}, "thermal_conductivity": {"method": "Calculated by the harmonic theory of Allen and Feldman, in r²SCAN+rVV10 without spin, by our plane-wave PAW DFT code. That relaxed the cell's atoms again at its volume, to 0.003 eV/Å, and found its force constants by perturbation theory, at 500 eV and Γ. They were interpolated to 4×4×4 wavevectors, with the long-ranged forces of the Born charges. A mode's diffusivity sums its couplings to the others by the heat flux, and we gave that sum's delta function a Gaussian's standard deviation of 1 meV, which is four spacings of the lower half of the modes. The modes have Bose–Einstein statistics, and the structure is frozen at every temperature. Anharmonicity, the long free paths of sound waves, any electrons' heat and a film's interfaces are left out.", "known_error": "It usually reads low, and it failed its check on films. For about 55 bulk oxide glasses at room temperature, it gave a median 0.8 of the measured value, and 0.65 to 1.1 for eight in ten. About a quarter of those were measured as diffusivities, which we multiplied by our own heat capacities. For 19 oxide and nitride films the median was 0.8 too, but that range was 0.5 to 1.6, and it predicted the changes between one laboratory's films no better than assuming none. In–Zn and In–Ga–Zn oxides read 0.45 to 0.75, and no oxide of Hf or Zr could be checked. Other temperatures are nearly unchecked, and the cold values can be much lower still, as Si₃N₄'s was at 100 K.", "at_300_k_w_per_m_k": 0.71, "along_x_y_and_z_at_300_k_w_per_m_k": [0.711, 0.699, 0.718], "by_temperature_w_per_m_k": {"100 K": 0.4, "150 K": 0.519, "200 K": 0.606, "250 K": 0.667, "300 K": 0.71, "400 K": 0.763, "500 K": 0.792, "600 K": 0.809}}, "dielectric_response": {"method": "Perturbation theory in r²SCAN+rVV10 by our DFT code, on a shifted 2×2×2 mesh, with the ions' part from the harmonic modes at Γ. One soft mode can dominate that part in a cell.", "known_error": "These weren't themselves checked against measurements. In 356 oxide cells both constants were a median 2% above those of a method in VASP, whose static constant erred by about 25% against measured oxides. That one was 1.6 to 1.8 times too high for five of nine films with much La or Zr, and only 0.4 to 0.6 of the four highest measured constants, those of Nb₂O₅, SrTa₂O₆, LaLuO₃ and a bismuth borate.", "electronic_dielectric_constant": 4.32, "static_dielectric_constant": 20.3, "mean_born_charges_e": {"Hf": 4.61, "N": -3.01, "O": -2.46, "Sr": 2.62}}, "run_times": ["r²SCAN+rVV10 relaxation, perturbation theory with a field and Allen–Feldman sums in our DFT code (98 atoms): 1,021 s on 16 vCPUs (AMD EPYC)."]}